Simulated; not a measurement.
{"formula": "Ba(OH)Br", "space_group": "Pnma", "property": "lattice thermal conductivity", "of": {"temperature_K": 300}, "method": {"name": "the phonons' Boltzmann equation with three-phonon, four-phonon and isotope scattering, and wave-like tunnelling between branches, on forces from r²SCAN", "program": "The DFT code, phono3py 4.13 and FourPhonon 1.3, with our own scripts for the force constants", "known_error": "In our tests near 300 K, some in PBEsol, crystals that were too anharmonic for this method or had imaginary modes came out at 0.3 to 4 times the measured value."}, "notes": ["The crystal is taken as perfectly ordered, and any mixing of its elements on one kind of site, as in a solid solution, would usually lower the conductivity, and greatly if their masses differ widely.", "Wavevectors q are in the reciprocal axes of the conventional cell.", "The remaining notes are on the crystal's structure and ground state.", "The gap in r²SCAN is typically 20 to 30% too narrow, by our tests."], "caution": "Some of these results are doubtful; see the notes after them.", "structure": {"cell": {"a": 7.606, "b": 4.391, "c": 10.523}, "sites": [["Ba", "4c", 0.1966, 0.25, 0.0919], ["O", "4c", 0.3612, 0.25, 0.4624], ["H", "4c", 0.2645, 0.25, 0.4032], ["Br", "4c", 0.4654, 0.25, 0.8227]], "relaxed_in": "r²SCAN", "starting_structure": "a calculated one from the Materials Project"}, "values": {"conductivity_W_per_m_K": null}, "ground_state": {"method": "r²SCAN", "program": "dft", "energy_above_hull_meV_per_atom": 0, "magnetic_order": "none"}, "notes_on_the_results": {"notes": ["The conductivity isn't settled, since the calculation gives its phonons a mean width of 41.1% of their frequencies, counting none as over 100%, which is too wide for the method, whose limit is 8%. That width may be the method's error, since the crystal has stiff bonds, with phonons up to 3787 cm⁻¹, and where such bonds swing, as in a molecular ion, this method can overstate four-phonon scattering. Without four-phonon scattering, whose calculated rates are unsure once they are so high, the mean width would be 5.8%. The fitted force constants give no imaginary phonon.", "The solution itself came to 0.68 W/(m K), as a mean over directions. That and the figures below may be far off, and count as no values. In our tests, crystals that were too anharmonic mostly came out at 0.4 to 0.9 times their measured conductivities, but CuI at 4 times. The force constants were fitted to the forces in 86 randomly displaced supercells, with Born charges found by perturbation theory with r²SCAN.", "By direction, the solution came to 0.97 W/(m K) along a, 0.34 along b and 0.72 along c.", "The heat capacity is 1.54 MJ/(m³ K). In displacements as large as classical thermal motion's, the cubic forces are 23% of the harmonic ones. The strongest bonds set that figure, which says little of a loosely held atom. Over all the modes, most of which carry little heat, the phonons' widths are on average 41.1% of their frequencies, and would be 5.8% without four-phonon scattering. Four-phonon collisions make 68% of the scattering of those that carry the heat.", "Half of the heat is carried by phonons below 78 cm⁻¹, and nine tenths below 282, in a spectrum that reaches 3787 and whose widest gap runs from 563 to 3785. Half is carried by free paths of over 0.58 nm, in modes that hold 3.7% of the heat capacity. Half is carried by phonons that are faster than 1.3 km/s, and half by those that live longer than 0.53 ps. These medians follow whichever modes still carry the heat, so more scattering can raise them. Those figures are of the mean over directions. In the worst one, half of the heat is carried by modes that hold 4.6% of the heat capacity, and the carriers' velocities have a median component that way of 1.1 km/s, and their lifetimes a median of 0.40 ps. In the best, those are 0.15%, 1.0 km/s and 1.2 ps.", "By frequency, in steps of 50 cm⁻¹ from zero, the shares of the heat are 35, 26, 10, 0, 7 and 18%, with 4% above 300. By branch, counted from the lowest at each wavevector, the first 6 carry 4, 19, 8, 1, 5 and 3%, and the other 42 together 61%.", "These are the 8 modes with the largest shares of the heat on this mesh of 455 wavevectors, each with its number of equivalent wavevectors, its frequency, speed and lifetime, and their joint share: branch 2 at q = (1/7, 0, 1/5), ×4, 14 cm⁻¹, 1.5 km/s, 11 ps, 5.1%; branch 2 at q = (0, 0, 1/5), ×2, 10 cm⁻¹, 1.6 km/s, 14 ps, 4.2%; branch 2 at q = (1/7, 0, 0), ×2, 10 cm⁻¹, 1.6 km/s, 10 ps, 3.0%; branch 3 at q = (1/7, 0, 0), ×2, 21 cm⁻¹, 3.2 km/s, 2.1 ps, 2.6%; branch 3 at q = (1/7, 0, 1/5), ×4, 26 cm⁻¹, 2.9 km/s, 1.3 ps, 2.1%; branch 2 at q = (0, 0, 2/5), ×2, 20 cm⁻¹, 1.5 km/s, 8.2 ps, 1.4%; branch 2 at q = (1/7, 0, 2/5), ×4, 22 cm⁻¹, 1.4 km/s, 3.3 ps, 1.1%; branch 1 at q = (0, 0, 1/5), ×2, 9 cm⁻¹, 1.4 km/s, 4.1 ps, 1.0%. The modes nearest Γ also stand for the longer waves that the mesh misses, so their shares, and those of the lowest frequencies, depend on the mesh. The four-phonon rates are sampled at random, so the lifetime and share of a mode that is scattered mostly that way can be far off.", "It would be 91% higher without four-phonon scattering, the same with one isotope of each element, and the same by relaxation times. Tunnelling between modes gives 88% of it, or 0.59 W/(m K), which is left out of the shares of the heat above. In grains of 100 nm, whose walls scatter every phonon, it is 0.67 W/(m K), or 99% as much. That includes 0.59 W/(m K) of tunnelling, which was calculated again with the walls' scattering added to the modes' widths. Of the heat in those grains, tunnelling aside, half is carried below 81 cm⁻¹ and nine tenths below 283, and the lowest three branches carry 28%. With tunnelling, the conductivity within such a grain is 0.97 W/(m K) along a, 0.34 along b and 0.71 along c. Tunnelling isn't calculated again for the mean values without four-phonon scattering and with one isotope of each element, but is held at 0.59 W/(m K).", "By the fitted force constants, the lowest optical mode at Γ is 35 cm⁻¹, moving the atoms mostly along b, with 90% of its kinetic energy on Ba; and the lowest mode of the waves that double the cell, at q = (0, 0, 1/2), is 22 cm⁻¹, moving the atoms mostly along b, with 66% of its kinetic energy on Ba and 26% on Br. Under 40 cm⁻¹ the fit can be off by tens of cm⁻¹, and can hide a weak instability. A mode can be low because its atoms are heavy, so these shares needn't show which atom is held most loosely.", "At 300 K its phonons are strongly damped. Heat then also shifts their frequencies, which is left out, and can change the value by a third or more. The widths and the four-phonon share may be too high, and the conductivity too low, since the crystal has stiff bonds, with phonons up to 3787 cm⁻¹, and where such bonds swing, as in a molecular ion, this method can overstate four-phonon scattering. Hydrogen's zero-point motion is large, and its effect on the force constants is left out. In our test, r²SCAN gave LiH 1.5 times its measured conductivity, and NaH 3 times a pressed pellet's.", "A separate calculation of its harmonic spectrum, by frozen waves, found no imaginary mode at its own wavevectors."]}, "run_times": {"this_property": ["Drawing of randomly displaced supercells: 2 s on 4 vCPUs (AMD EPYC).", "r²SCAN single point, 86 runs: from 7 s (80 atoms, 2 k-points) to 18 s (80 atoms, 6 k-points) on 16 vCPUs (AMD EPYC), summing to 15 min.", "r²SCAN single point, 4 runs (48 atoms, 3 k-points): 12 to 16 s each on 4 vCPUs (AMD EPYC), summing to 57 s.", "r²SCAN DFPT permittivity and Born charges with their ground state (16 atoms, 36 k-points, further k-points of its own for the field's response): 15 s on 16 vCPUs (AMD EPYC).", "phono3py and FourPhonon, phonon Boltzmann transport with three-phonon scattering and randomly sampled four-phonon processes, after a fit of force constants to given forces (16 atoms, 455 three-phonon q-points): 3.0 min on 16 vCPUs (Intel Xeon).", "Together these used 5.0 vCPU-hours."]}}